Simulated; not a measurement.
{"molecule": "W(CO)5(thf)", "what": "How pentacarbonyl(tetrahydrofuran)tungsten ionises, takes up an electron and breaks into ions, in the gas", "formula": "C9H8O6W", "ligands": {"CO": "carbonyl", "thf": "tetrahydrofuran"}, "about": "Each species is calculated as one molecule in vacuum, in its lowest form found. Molecules are chosen to fill series, and some have never been made.", "series": ["The ions of W(CO)5L (L neutral), in the gas", "Ions by the loss of CO from W(CO)5L (L neutral), in the gas", "Ions by the loss of L from W(CO)5L (L neutral), in the gas"], "method": {"program": "PySCF 2.15.1, with density fitting. Our own code converges most of its orbitals, by direct minimisation, moves the atoms, and does some of its sums in a faster order.", "structures": "Relaxed in ωB97X-D3(BJ) and def2-TZVP (def2-SVP on C and H past 12 atoms), with core potentials beyond Kr, and with diffuse s and p functions for an anion. Differences of its forces gave the harmonic vibrations. Hirshfeld's charges and spins rest on spherical, spin-restricted Hartree–Fock atoms in their ground configurations, with fractional fillings.", "search": "A neutral's shapes, conformers and spins were searched with the learned potential OrbMol-v2, and then with DFT. Each ion was relaxed in its likely spins, first in def2-SVP, from the neutral's structure, from forms that the potential proposed and, with up to 8 atoms, from stretched and bent ones. It's the lowest form that any start reached, even if its bonds changed. Other isomers weren't searched for, and may lie lower.", "energies": "Differences of single points on those structures, with all electrons and scalar relativity (X2C), in x2c-TZVPPall with diffuse s, p and d functions (on H, x2c-TZVPall with a diffuse s). Each electronic state is the lowest found in ωB97X-D3(BJ), and the other methods start from it. Open shells are unrestricted, and so is a singlet where that was found to lower it. The main method is ωB97M-V, whose VV10 term is added after convergence, and B2GP-PLYP is a double hybrid. Each species has the spin that is lowest in ωB97M-V, unless all three other functionals put another lower. PBE0, and r²SCAN more so, tend to spread a hole or an extra electron too widely, which makes such ions too stable. An anion counts only if it holds its electron, in ωB97M-V and at its own structure, since the energy of one that doesn't depends on the basis.", "shared_terms": "Every method's value includes the same spin–orbit shift, from two-component X2C with Boettger's screening, in a split-valence basis, with 30% exact and 70% non-collinear Slater exchange, whose spin part is scaled where a transition metal's spin would otherwise change. In tests that scaling itself lowered a state by up to 0.14 eV (2% of an ionisation energy), and which states had it isn't recorded. The shift can also miss much of a degenerate level's lowering, which matters most in small radicals of heavy metals. Adiabatic values and thresholds are for 0 K, with the same unscaled zero-point energies. Vertical ones have none. An affinity is positive where the anion lies below the neutral.", "neutrals_whose_search_was_refined_in_PBE0-D3(BJ)_in_dft": ["W(CO)5(thf)", "W(CO)4(thf)", "CO", "W(CO)5", "THF"]}, "checks_against_measurements": ["On 24 measured vertical ionisation energies of transition metals' compounds (d⁰ and d¹⁰ halides and oxides, metallocenes and two carbonyls), ωB97M-V is off by a mean of 0.22 eV (2.3%), which passes the limit of 5% that was set beforehand, as do its trends. It had no case like this one, so this counts as unchecked.", "On 23 measured adiabatic ionisation energies of transition metals' compounds (small oxides, carbonyls, Cp compounds and three monofluorides), ωB97M-V is off by a mean of 0.22 eV (2.9%), which passes the limit of 5% that was set beforehand, as do its trends. It had no case like this one, so this counts as unchecked.", "On 36 measured adiabatic electron affinities of transition metals' compounds (mostly oxides and carbonyls, with only two halides), ωB97M-V is off by a mean of 0.20 eV (9.8%), which passes the limit of 12% that was set beforehand, as do its trends. It had no case like this one, so this counts as unchecked.", "On 14 measured vertical detachment energies (two thirds of them of metal halides' closed-shell anions), ωB97M-V is off by a mean of 0.13 eV (2.7%), but that is too few to judge. It gave no value for 1 more. Its mean signed error is -2.0%, and its largest is 0.22 eV. Its differences between related molecules are 17% off, and 5 of the 5 that are clearly not zero have the right sign. The other methods' mean errors are PBE0-D3(BJ) 11.1% on 14, r²SCAN-D4 15.0% on 14, B2GP-PLYP-D3(BJ) 5.4% on 14, CCSD(T) 1.2% on 14.", "On 16 measured thresholds of dissociative ionisation (of halomethanes, three hydrides and three carbonyls), ωB97M-V is off by a mean of 0.25 eV (2.1%), which passes the limit of 3% that was set beforehand, as do its trends. It had no case like this one, so this counts as unchecked.", "Vertical affinities and the other thresholds have no check of their own."], "check_of_the_search": "120 of these molecules, of up to 25 atoms, were drawn at random and calculated again from other starts, with twice the search. Of 63 main-group ones, 59 kept their ionisation energies and adiabatic affinity within 0.05 eV (about 0.5% of an ionisation energy), and in 1 a value changed by over 0.2 eV or only one search found the ion. Of 57 with a transition metal, 54 kept their ionisation energies and adiabatic affinity within 0.05 eV (about 0.5% of an ionisation energy), and in none a value changed by over 0.2 eV or only one search found the ion.", "check_in_a_second_code": "Psi4 1.11 repeated ωB97M-V's single points for 56 small molecules drawn at random, from its own first guess and with no search for the electronic state. Of 99 adiabatic ionisation energies and affinities, 88 agree within 0.02 eV (about 0.2% of an ionisation energy, or 1% of an affinity), and 9 differ by over 0.1 eV. In 8 of those Psi4's total energies are the higher, as they would be if it stopped in a higher state. The median difference is 0.3 meV. ", "doubts": ["Some of these results are doubtful; see the notes after them."], "ionisation": {"vertical_ionisation_energy": {"eV": {"ωB97M-V": 7.14, "PBE0-D3(BJ)": 7.45, "r²SCAN-D4": 7.52, "B2GP-PLYP-D3(BJ)": 7.53}, "agreement": "They agree on its sign, and span 0.39 eV (5% of ωB97M-V's).", "of_which_eV": {"spin–orbit": -0.04}}, "adiabatic_ionisation_energy": {"eV": {"ωB97M-V": 6.87, "PBE0-D3(BJ)": 7.27, "r²SCAN-D4": 7.4, "B2GP-PLYP-D3(BJ)": 7.34}, "agreement": "They agree on its sign, and span 0.53 eV (8% of ωB97M-V's).", "of_which_eV": {"zero-point": 0.0, "spin–orbit": 0.0}}, "the_ion's_relaxation_from_the_neutral's_structure_in_ωB97M-V_eV": -0.3, "the_orbital_that_is_emptied_in_ωB97M-V": {"percent_on": {"W 5d": 60, "O 2p": 23, "C 2p": 14}, "rms_radius_Å": 1.9, "without_that_electron_it_is_a": "doublet"}}, "attachment": {"vertical_electron_affinity": {"eV": {"ωB97M-V": 0.32, "PBE0-D3(BJ)": 0.57, "r²SCAN-D4": 0.65, "B2GP-PLYP-D3(BJ)": 0.33}, "agreement": "They agree on its sign, and span 0.33 eV (103% of ωB97M-V's).", "of_which_eV": {"spin–orbit": 0.0}}, "adiabatic_electron_affinity": {"the_ion_is": "loosely held pieces", "eV": {"ωB97M-V": 1.07, "PBE0-D3(BJ)": 1.28, "r²SCAN-D4": 1.33, "B2GP-PLYP-D3(BJ)": 1.0}, "agreement": "They agree on its sign, and span 0.33 eV (31% of ωB97M-V's).", "of_which_eV": {"zero-point": 0.07, "spin–orbit": 0.0}}, "anion's_vertical_detachment_energy": {"the_ion_is": "loosely held pieces", "eV": {"ωB97M-V": 2.43, "PBE0-D3(BJ)": 2.55, "r²SCAN-D4": 2.54, "B2GP-PLYP-D3(BJ)": 2.4}, "agreement": "They agree on its sign, and span 0.15 eV (6% of ωB97M-V's).", "of_which_eV": {"spin–orbit": -0.01}}, "the_ion's_relaxation_from_the_neutral's_structure_in_ωB97M-V_eV": -0.68, "the_extra_electron's_orbital_in_the_relaxed_anion_in_ωB97M-V": {"percent_on": {"C 2p": 45, "O 2p": 20, "W 5d": 20, "beyond the free atoms' filled and partly filled shells": 8}, "rms_radius_Å": 2.2, "without_that_electron_it_is_a": "singlet"}, "notes": ["W(CO)5(thf)⁻ has 1 stretched or broken W–O bond (4.80 Å). Without the long bond, its pieces are C5O5W (Hirshfeld charge -0.92) and C4H8O (Hirshfeld charge -0.08).", "A spectrum is unlikely to show the adiabatic value, since that form is so unlike the neutral, and a barrier may lie between them.", "In the search's def2-SVP, the lowest form with the neutral's bonds is a doublet 0.2 eV higher, which may not be a minimum."]}, "breaking": {"a_threshold_is": "The least energy that an electron has to bring, for two parts at rest in their lowest forms. An ion can appear later than that, since no barrier or rate of breaking is calculated, and attachment happens only at the molecule's resonances, which aren't calculated either. A negative threshold means that the step gives out energy. To break a bond into neutrals or an ion pair, an electron usually has to excite the molecule first, which can take several eV more than the energy given. Only the breaks that are listed were calculated, and another, such as one within a ligand or the loss of H2 or HX, may need less.", "breaks": [{"parts": [{"species": "W(CO)4(thf)", "name": "tetracarbonyl(tetrahydrofuran)tungsten", "spins": {"W(CO)4(thf)": "singlet", "W(CO)4(thf)⁺": "doublet", "W(CO)4(thf)⁻": "doublet"}, "in_ωB97M-V_eV": {"adiabatic ionisation energy": 6.79, "adiabatic electron affinity": 0.99}}, {"species": "CO", "name": "carbon monoxide", "spins": {"CO": "singlet", "CO⁺": "doublet"}, "in_ωB97M-V_eV": {"adiabatic ionisation energy": 14.21}, "notes": ["No form of CO⁻ was found that holds its electron and lies less than 1 eV above CO, in ωB97X-D3(BJ) and without zero-point energy."]}], "thresholds": [{"bond dissociation energy at 0 K": "W(CO)5(thf) → W(CO)4(thf) + CO", "eV": {"ωB97M-V": 1.54, "PBE0-D3(BJ)": 1.75, "r²SCAN-D4": 1.8, "B2GP-PLYP-D3(BJ)": 1.71}, "agreement": "They agree on its sign, and span 0.26 eV (17% of ωB97M-V's).", "of_which_eV": {"zero-point": -0.07, "spin–orbit": 0.0}}, {"dissociative ionisation": "e⁻ + W(CO)5(thf) → W(CO)4(thf)⁺ + CO + 2 e⁻", "eV": {"ωB97M-V": 8.33, "PBE0-D3(BJ)": 8.87, "r²SCAN-D4": 9.02, "B2GP-PLYP-D3(BJ)": 8.92}, "agreement": "They agree on its sign, and span 0.69 eV (8% of ωB97M-V's).", "of_which_eV": {"zero-point": -0.08, "spin–orbit": -0.01}, "dissociation_energy_of_W(CO)5(thf)⁺_into_these_in_ωB97M-V_eV": 1.46}, {"dissociative ionisation": "e⁻ + W(CO)5(thf) → W(CO)4(thf) + CO⁺ + 2 e⁻", "eV": {"ωB97M-V": 15.75, "PBE0-D3(BJ)": 15.73, "r²SCAN-D4": 15.64, "B2GP-PLYP-D3(BJ)": 15.73}, "agreement": "They agree on its sign, and span 0.11 eV (1% of ωB97M-V's).", "of_which_eV": {"zero-point": -0.07, "spin–orbit": 0.0}, "dissociation_energy_of_W(CO)5(thf)⁺_into_these_in_ωB97M-V_eV": 8.89}, {"dissociative attachment": "e⁻ + W(CO)5(thf) → W(CO)4(thf)⁻ + CO", "eV": {"ωB97M-V": 0.55, "PBE0-D3(BJ)": 0.61, "r²SCAN-D4": 0.53, "B2GP-PLYP-D3(BJ)": 0.67}, "agreement": "They agree on its sign, and span 0.14 eV (25% of ωB97M-V's).", "of_which_eV": {"zero-point": -0.12, "spin–orbit": -0.01}, "dissociation_energy_of_W(CO)5(thf)⁻_into_these_in_ωB97M-V_eV": 1.61}, {"ion pair": "e⁻ + W(CO)5(thf) → W(CO)4(thf)⁻ + CO⁺ + e⁻", "eV": {"ωB97M-V": 14.76, "PBE0-D3(BJ)": 14.58, "r²SCAN-D4": 14.36, "B2GP-PLYP-D3(BJ)": 14.7}, "agreement": "They agree on its sign, and span 0.40 eV (3% of ωB97M-V's).", "of_which_eV": {"zero-point": -0.11, "spin–orbit": -0.01}}]}, {"parts": [{"species": "W(CO)5", "name": "pentacarbonyltungsten", "spins": {"W(CO)5": "singlet", "W(CO)5⁺": "doublet", "W(CO)5⁻": "doublet"}, "in_ωB97M-V_eV": {"adiabatic ionisation energy": 7.9, "adiabatic electron affinity": 2.07}}, {"species": "THF", "name": "tetrahydrofuran", "spins": {"THF": "singlet", "THF⁺": "doublet"}, "in_ωB97M-V_eV": {"adiabatic ionisation energy": 9.22}, "notes": ["No form of THF⁻ was found that holds its electron and lies less than 1 eV above THF, in ωB97X-D3(BJ) and without zero-point energy."]}], "thresholds": [{"bond dissociation energy at 0 K": "W(CO)5(thf) → W(CO)5 + THF", "eV": {"ωB97M-V": 1.27, "PBE0-D3(BJ)": 1.26, "r²SCAN-D4": 1.32, "B2GP-PLYP-D3(BJ)": 1.44}, "agreement": "They agree on its sign, and span 0.18 eV (14% of ωB97M-V's).", "of_which_eV": {"zero-point": -0.05, "spin–orbit": -0.01}}, {"dissociative ionisation": "e⁻ + W(CO)5(thf) → W(CO)5⁺ + THF + 2 e⁻", "eV": {"ωB97M-V": 9.17, "PBE0-D3(BJ)": 9.61, "r²SCAN-D4": 9.84, "B2GP-PLYP-D3(BJ)": 9.84}, "agreement": "They agree on its sign, and span 0.67 eV (7% of ωB97M-V's).", "of_which_eV": {"zero-point": -0.08, "spin–orbit": -0.05}, "dissociation_energy_of_W(CO)5(thf)⁺_into_these_in_ωB97M-V_eV": 2.3}, {"dissociative ionisation": "e⁻ + W(CO)5(thf) → W(CO)5 + THF⁺ + 2 e⁻", "eV": {"ωB97M-V": 10.49, "PBE0-D3(BJ)": 10.31, "r²SCAN-D4": 10.23, "B2GP-PLYP-D3(BJ)": 10.77}, "agreement": "They agree on its sign, and span 0.54 eV (5% of ωB97M-V's).", "of_which_eV": {"zero-point": -0.14, "spin–orbit": -0.01}, "dissociation_energy_of_W(CO)5(thf)⁺_into_these_in_ωB97M-V_eV": 3.62}, {"dissociative attachment": "e⁻ + W(CO)5(thf) → W(CO)5⁻ + THF", "eV": {"ωB97M-V": -0.81, "PBE0-D3(BJ)": -1.0, "r²SCAN-D4": -1.07, "B2GP-PLYP-D3(BJ)": -0.71}, "agreement": "They agree on its sign, and span 0.36 eV (44% of ωB97M-V's).", "of_which_eV": {"zero-point": -0.08, "spin–orbit": 0.0}, "dissociation_energy_of_W(CO)5(thf)⁻_into_these_in_ωB97M-V_eV": 0.26}, {"ion pair": "e⁻ + W(CO)5(thf) → W(CO)5⁻ + THF⁺ + e⁻", "eV": {"ωB97M-V": 8.42, "PBE0-D3(BJ)": 8.06, "r²SCAN-D4": 7.84, "B2GP-PLYP-D3(BJ)": 8.61}, "agreement": "They agree on its sign, and span 0.77 eV (9% of ωB97M-V's).", "of_which_eV": {"zero-point": -0.17, "spin–orbit": 0.0}}]}], "notes": ["In ωB97M-V the lowest dissociative ionisation here is e⁻ + W(CO)5(thf) → W(CO)4(thf)⁺ + CO + 2 e⁻, at 8.33 eV. It's the lowest in the other methods too.", "In ωB97M-V the lowest dissociative attachment here is e⁻ + W(CO)5(thf) → W(CO)5⁻ + THF, at -0.81 eV. It's the lowest in the other methods too."]}, "structures": [{"species": "W(CO)5(thf)", "spin": "singlet", "in_ωB97X-D3(BJ)": {"parts": [{"part": "W", "count": 1, "Hirshfeld_charge_e": 0.04}, {"part": "CO", "count": 1, "distances_Å": {"W–C": 1.973}, "Hirshfeld_charge_e": -0.13}, {"part": "CO", "count": 4, "distances_Å": {"W–C": 2.057}, "Hirshfeld_charge_e": -0.04}, {"part": "thf", "count": 1, "distances_Å": {"W–O": 2.276}, "Hirshfeld_charge_e": 0.25}], "angles_degrees": {"C–W–C": [88, 89, 90, 177, 178], "C–W–O": [91, 92, 180]}, "zero_point_energy_eV": 4.387, "atoms_Å": "W 0.000 0.000 0.000; C 1.942 0.317 0.138; O 3.080 0.501 0.221; C -0.088 1.502 -1.403; O -0.072 2.348 -2.175; C 0.200 -1.478 1.415; O 0.371 -2.289 2.207; C -0.293 1.383 1.494; O -0.403 2.159 2.329; C 0.368 -1.371 -1.490; O 0.627 -2.122 -2.316; C -4.325 -1.445 0.004; C -4.537 -0.012 -0.496; C -3.238 0.668 -0.086; O -2.240 -0.368 -0.165; C -2.844 -1.673 -0.278; H -4.963 -2.182 -0.503; H -4.522 -1.507 1.086; H -4.646 0.002 -1.593; H -5.420 0.475 -0.058; H -2.929 1.488 -0.750; H -3.268 1.042 0.952; H -2.660 -2.048 -1.298; H -2.350 -2.341 0.442"}}, {"species": "W(CO)5(thf)⁺", "spin": "doublet", "⟨S²⟩_in_ωB97M-V": 0.75, "spins_relaxed": ["doublet", "quartet"], "starts_relaxed": {"by the learned potential": 28, "by DFT": 3}, "in_ωB97X-D3(BJ)": {"parts": [{"part": "W", "count": 1, "Hirshfeld_charge_e": 0.17, "Hirshfeld_spin": 0.6}, {"part": "CO", "count": 1, "distances_Å": {"W–C": 2.048}, "Hirshfeld_charge_e": 0.07, "Hirshfeld_spin": 0.15}, {"part": "CO", "count": 4, "distances_Å": {"W–C": 2.1}, "Hirshfeld_charge_e": 0.1, "Hirshfeld_spin": 0.05}, {"part": "thf", "count": 1, "distances_Å": {"W–O": 2.162}, "Hirshfeld_charge_e": 0.38, "Hirshfeld_spin": 0.06}], "angles_degrees": {"C–W–C": [85, 89, 90, 95, 178, 179], "C–W–O": [90, 91, 180]}, "zero_point_energy_eV": 4.384, "atoms_Å": "W 0.000 0.000 0.000; C 2.017 0.330 0.121; O 3.137 0.514 0.189; C -0.133 1.573 -1.384; O -0.171 2.439 -2.113; C 0.211 -1.555 1.394; O 0.363 -2.396 2.138; C -0.316 1.494 1.433; O -0.458 2.316 2.199; C 0.347 -1.491 -1.430; O 0.563 -2.303 -2.190; C -4.228 -1.432 -0.021; C -4.436 0.007 -0.502; C -3.159 0.694 -0.053; O -2.130 -0.350 -0.131; C -2.755 -1.666 -0.308; H -4.865 -2.158 -0.545; H -4.428 -1.517 1.058; H -4.529 0.044 -1.599; H -5.328 0.481 -0.069; H -2.839 1.524 -0.696; H -3.203 1.031 0.994; H -2.569 -1.979 -1.347; H -2.263 -2.364 0.383"}}, {"species": "W(CO)5(thf)⁻", "spin": "doublet", "⟨S²⟩_in_ωB97M-V": 0.77, "spins_relaxed": ["doublet", "quartet"], "starts_relaxed": {"by the learned potential": 24, "by DFT": 4}, "in_ωB97X-D3(BJ)": {"parts": [{"part": "W", "count": 1, "Hirshfeld_charge_e": -0.02, "Hirshfeld_spin": 0.3}, {"part": "CO", "count": 1, "distances_Å": {"W–C": 1.952}, "Hirshfeld_charge_e": -0.22, "Hirshfeld_spin": -0.07}, {"part": "CO", "count": 4, "distances_Å": {"W–C": 2.036}, "Hirshfeld_charge_e": -0.17, "Hirshfeld_spin": 0.18}, {"part": "thf", "count": 1, "distances_Å": {"W–O": 4.8}, "Hirshfeld_charge_e": -0.08, "Hirshfeld_spin": 0.1}], "angles_degrees": {"C–W–C": [89, 90, 94, 97, 166, 171], "C–W–O": [76, 82, 85, 95, 170]}, "zero_point_energy_eV": 4.319, "atoms_Å": "W 0.000 0.000 0.000; C 1.815 0.410 0.588; O 2.900 0.655 0.938; C -0.334 1.751 -0.984; O -0.571 2.736 -1.551; C -0.123 -1.845 0.854; O -0.239 -2.897 1.330; C -0.880 0.795 1.653; O -1.405 1.243 2.586; C 0.593 -0.861 -1.755; O 0.923 -1.351 -2.751; C -3.932 -0.918 0.183; C -3.998 0.470 -0.496; C -3.740 0.154 -1.977; O -4.117 -1.210 -2.151; C -3.627 -1.868 -0.985; H -4.892 -1.173 0.657; H -3.144 -0.965 0.950; H -4.988 0.933 -0.357; H -3.236 1.159 -0.099; H -4.331 0.761 -2.679; H -2.665 0.276 -2.211; H -4.124 -2.847 -0.913; H -2.534 -2.022 -1.073"}}], "notes_on_the_results": {"doubts": ["ωB97M-V lies 0.54 eV outside the other functionals' range for e⁻ + W(CO)5(thf) → W(CO)4(thf)⁺ + CO + 2 e⁻ (and over 0.3 eV for the vertical ionisation energy, the adiabatic ionisation energy and 1 more threshold), so the main value is unsure. In smaller compounds of transition metals where it did so, CCSD(T) usually lay towards the others."]}, "run_times": ["ωB97X-D3(BJ) relaxations of a neutral species, with its vibrations, and its single points in four functionals and with spin–orbit coupling, and its ions at that structure, its Hartree–Fock orbitals and its dipole in small fields, in PySCF, 3 runs (11 to 24 atoms): 2,077 to 3,591 s each on 16 vCPUs (AMD EPYC).", "search over the ions' shapes, conformers and spins, with the learned potential OrbMol-v2, 4 runs (11 to 24 atoms): 40 to 228 s each on 4 vCPUs (AMD EPYC).", "ωB97X-D3(BJ) relaxations of a cation, with its vibrations, and its single points in four functionals and with spin–orbit coupling, in PySCF, 3 runs (11 to 24 atoms): 1,830 to 4,541 s each on 16 vCPUs (AMD EPYC).", "ωB97X-D3(BJ) relaxations of an anion, with its vibrations, and its single points in four functionals and with spin–orbit coupling, in PySCF, 3 runs (11 to 24 atoms): 1,757 to 9,873 s each on 16 vCPUs (AMD EPYC).", "ωB97X-D3(BJ) relaxations of a neutral species, with its vibrations, and its single points in four functionals and with spin–orbit coupling, and its ions at that structure, its Hartree–Fock orbitals and its dipole in small fields, in PySCF, 2 runs (2 to 13 atoms): 21 to 278 s each on 4 vCPUs (AMD EPYC).", "ωB97X-D3(BJ) relaxations of a cation, with its vibrations, and its single points in four functionals and with spin–orbit coupling, in PySCF, 2 runs (2 to 13 atoms): 26 to 252 s each on 4 vCPUs (AMD EPYC).", "ωB97X-D3(BJ) relaxations of an anion, in PySCF, 2 runs (2 to 13 atoms): 14 to 40 s each on 4 vCPUs (AMD EPYC, Intel Xeon)."]}